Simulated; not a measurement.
{"formula": "Sc2IrGe", "space_group": "P2_1/m", "property": "Mössbauer parameters", "of": {"nucleus": "193Ir"}, "method": {"name": "r²SCAN", "program": "dft", "known_error": "These runs use's own PAW data, which differ from the ground state's."}, "notes": ["Spin–orbit coupling is left out, which can move the gradients at and beside Ir. In our tests it moved some heavy elements' by next to nothing, and Bi's in Bi₂Se₃ by over half."], "structure": {"cell": {"a": 5.455, "b": 4.329, "c": 6.671, "beta": 110.73}, "sites": [["Sc", "2e", 0.1848, 0.25, 0.43], ["Sc", "2e", 0.2314, 0.25, 0.9121], ["Ir", "2e", 0.645, 0.25, 0.296], ["Ge", "2e", 0.6733, 0.25, 0.7829]], "relaxed_in": "r²SCAN", "starting_structure": "a calculated one from the Alexandria database"}, "values": {"sites": {"Ir": {"isomer_shift_mm_per_s": 1.59, "quadrupole_splitting_mm_per_s": 5.44, "Vzz_1e21_V_per_m2": 34.8, "asymmetry": 0.29, "Vzz_axis": "at 88° to its shortest bond (to Ge)"}}}, "ground_state": {"method": "r²SCAN", "program": "dft", "energy_above_hull_meV_per_atom": 72, "magnetic_order": "none"}, "notes_on_the_results": {"notes": ["The parameters are for atoms at rest. Velocities are for the γ ray of 73 keV. The splitting has the sign of eQVzz, for the ground level's tabulated quadrupole moment Q of +751 mb (Stone, IAEA, INDC(NDS)-0833, 2021).", "By Löwdin's projections in the DFT code, Ir's d orbitals hold 8.12 electrons, and dxy + dx²−y² − (dxz + dyz)/2 − dz² is −0.03, with z along the axis of Vzz. These counts move charge from anions to cations, so they compare only between sites with like neighbours, and to about 0.03 electron. A positive imbalance makes Vzz more positive, but uneven p orbitals, which aren't counted, often outweigh it.", "The isomer shift is against Ir metal, from the density at the nucleus by a straight line that is fitted to the measured shifts of 7 sites. So few sites make the known error itself unsure, and five of them are complex ions, which we calculated in salts of our own choice."]}, "run_times": {"this_property": ["r²SCAN single point with electric field gradients (8 atoms, 2,688 k-points): 46 s on 16 vCPUs (Intel Xeon).", "r²SCAN single point with electric field gradients on a coarser k-mesh as a check (8 atoms, 1,260 k-points): 61 s on 4 vCPUs (Intel Xeon).", "r²SCAN single point (8 atoms, 560 k-points): 12 s on 16 vCPUs (AMD EPYC).", "Together these used 20 vCPU-minutes."]}}